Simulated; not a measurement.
{"formula": "CeSmHo2N4", "space_group": "P2/m", "property": "relaxed structure and formation energy", "method": {"name": "r²SCAN", "program": "our DFT code", "known_error": "On compounds of trivalent lanthanides with 4f in the core in our tests, it missed measured volumes by 1.5% and five formation enthalpies by 0.1 eV per atom on average. Its competing phases and elements may have used any of our builds. Put on one zero, their energies agreed within 0.13 meV per atom in nine of ten, but about one magnetic run in fifty ended in another state."}, "notes": ["A learned potential took the relaxation's first steps, and DFT finished it. No distortion of lower symmetry was looked for, except any that an order of spins or orbitals brings, so the crystal may be unstable against one.", "The hull is built from a list of measured and predicted phases of these elements, in the same method. Most of those were relaxed by a learned potential and then loosely by DFT, which in a few left the potential's cell as it was.", "The states at the Fermi level are averaged over about 0.1 eV.", "A label such as Ho1 counts that element's sites, in the structure's order.", "Our list of phases has no other structure of this formula, so none was compared.", "Sm and Ho are calculated as trivalent, with their 4f electrons held in the core, so those moments and levels are left out. Their PAW files are pslibrary's, regenerated with an added f projector that was set by agreement with VASP.", "Holding 4f in the core leaves false steps in formation energy from one lanthanide to the next. The energy above the hull mostly cancels these steps. r²SCAN leaves the 4f electron of trivalent Ce at the Fermi level, which can make an insulator a metal. A partly filled 4f shell has several states in r²SCAN, and a calculation can end in one that is up to 0.1 eV per atom above the lowest. A frozen 4f shell overstates the lanthanides' contraction.", "r²SCAN can give a metal moments that are too large, or that the real one lacks, and can choose the wrong order.", "The moment on Ce is the spin alone, without the orbital moment, which opposes the spin and is usually larger."], "caution": "Some of these results are doubtful; see the notes after them.", "values": {"formation_energy_eV_per_atom": -1.868, "energy_above_hull_meV_per_atom": 20, "band_gap_eV": 0.0, "states_at_fermi_level_per_eV_per_atom": 0.4, "unenhanced_sommerfeld_coefficient_mJ_per_K2_per_mol_of_atoms": 0.94, "density_g_per_cm3": 9.22, "volume_Å3_per_atom": 15.22, "magnetic_order_without_the_4f_moments_of_Sm_and_Ho": "antiferromagnetic", "kind_of_order_is_decided_in_this_method": false, "net_moment_without_the_4f_moments_of_Sm_and_Ho_μB_per_formula_unit": 0.0, "dimensions_of_bonding": 3, "is_polar": false, "nearest_neighbours_Å": {"Ho–N": 2.44, "Ce–N": 2.48, "Sm–N": 2.51}, "neighbours": {"Ce": "6 N (2 at 2.48 and 4 at 2.50 Å), 4 Sm at 3.50 Å, 2 Ce at 3.50 Å and 6 Ho at 3.51 Å [CeN₆ octahedron]", "Sm": "6 N at 2.51 Å, 4 Ce at 3.50 Å, 2 Sm at 3.50 Å and 6 Ho at 3.51 Å [SmN₆ octahedron]", "Ho1": "6 N (2 at 2.44 and 4 at 2.45 Å), 6 Ho at 3.50 Å, 4 Ce at 3.51 Å and 2 Sm at 3.51 Å [HoN₆ octahedron]", "Ho2": "6 N (4 at 2.46 and 2 at 2.47 Å), 6 Ho at 3.50 Å, 4 Sm at 3.51 Å and 2 Ce at 3.51 Å [HoN₆ octahedron]", "N1": "3 Ho (2 at 2.45 and 1 at 2.47 Å), 1 Ce at 2.48 Å and 2 Sm at 2.51 Å", "N2": "3 Ho (1 at 2.44 and 2 at 2.46 Å), 2 Ce at 2.50 Å and 1 Sm at 2.51 Å"}, "lowest_mixture_of_other_formulas": [{"formula": "HoN", "space_group": "Fm-3m", "share_of_atoms": 0.5, "formation_energy_eV_per_atom": -2.043, "structure_is_from": "the Materials Project"}, {"formula": "CeSmN2", "space_group": "R-3m", "share_of_atoms": 0.5, "formation_energy_eV_per_atom": -1.733, "structure_is_by_analogy": true}], "energy_above_that_mixture_meV_per_atom": 20}, "structure": {"cell": {"a": 6.073, "b": 3.503, "c": 6.066, "beta": 109.34}, "sites": [["Ce", "1a", 0, 0, 0], ["Sm", "1f", 0, 0.5, 0.5], ["Ho", "1e", 0.5, 0.5, 0], ["Ho", "1g", 0.5, 0, 0.5], ["N", "2m", 0.2573, 0, 0.7556], ["N", "2n", 0.2578, 0.5, 0.251]], "relaxed_in": "r²SCAN", "before_relaxation": {"source": "a calculated one from the Alexandria database", "space_group": "P2/m", "cell": {"a": 6.076, "b": 3.514, "c": 6.076, "beta": 109.31}, "sites": [["Ce", "1a", 0, 0, 0], ["Sm", "1f", 0, 0.5, 0.5], ["Ho", "1e", 0.5, 0.5, 0], ["Ho", "1g", 0.5, 0, 0.5], ["N", "2m", 0.2551, 0, 0.7579], ["N", "2n", 0.2546, 0.5, 0.2476]]}}, "notes_on_the_results": {"notes": ["Through its 6 N, Ce shares edges with 2 Ce, 4 Sm and 6 Ho, and corners with 6 Ho. Through its 6 N, Sm shares edges with 4 Ce, 2 Sm and 6 Ho, and corners with 6 Ho. Through its 6 N, Ho1 shares edges with 4 Ce, 2 Sm and 6 Ho, and corners with 6 Sm. Through its 6 N, Ho2 shares edges with 2 Ce, 4 Sm and 6 Ho, and corners with 6 Ce.", "The formation energy is relative to fcc Ce, rhombohedral Sm, hcp Ho (taken without spin, though weak 5d moments would lower that metal by about 20 meV per atom in r²SCAN with 4f frozen) and N₂ molecules.", "The magnetic order is undecided, since the lowest states are too close to rank with confidence."]}, "run_times": {"relaxation_and_ground_state": ["The learned potential PET-OMat, first guess at the structure, which DFT may not use (8 atoms): 9 s on 4 vCPUs (AMD EPYC).", "Our DFT code, r²SCAN single point, 8 runs (8 atoms): from 10 s (250 k-points, light settings) to 37 s (288 k-points, spin-polarised, light settings) on 4 vCPUs, summing to 2.6 min.", "Our DFT code, r²SCAN single point, 12 runs (spin-polarised): from 9 s (16 atoms, 120 k-points, light settings) to 43 s (16 atoms, 144 k-points, light settings) on 16 vCPUs, summing to 4.3 min.", "Our DFT code, r²SCAN relaxation (8 atoms, 324 k-points, spin-polarised, 6 steps): 20 s on 16 vCPUs (Intel Xeon).", "Our DFT code, r²SCAN single point with band energies (16 atoms, 336 k-points, bands at 257 k-points, spin-polarised): 41 s on 16 vCPUs (Intel Xeon).", "Together these used 97 vCPU-minutes."]}}